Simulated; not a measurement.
{"formula": "CaH2", "space_group": "Pnma", "property": "electronic permittivity and Born charges", "method": {"name": "HSE06 perturbation theory, with the ions held, on the structure from r²SCAN", "program": "our DFT code", "known_error": "In our tests of HSE06 on 19 crystals without moments, the electronic permittivity was typically 2% from the measured one, and at worst 35% too low."}, "notes": ["The indices and the reflectance, at normal incidence, hold well below the gap and above the vibrations, and the polarisability is by Clausius and Mossotti's relation. A single permittivity is a mean over directions, and the single index and the reflectance follow from the mean electronic permittivity. The principal indices are listed lowest first, and the birefringence is their spread.", "Tensors have x along a and y in the plane of a and b, and a Born tensor is that of the atom at its site's listed position, with a row for each direction of the field. An element's sites are numbered in the structure's order.", "The structure's stability wasn't tested in HSE06.", "The remaining notes are on the crystal's structure and ground state.", "The gap in r²SCAN is typically 20 to 30% too narrow, by our tests."], "caution": "The crystal's structure or ground state is in some doubt; see the notes after the results.", "structure": {"cell": {"a": 5.888, "b": 3.555, "c": 6.759}, "sites": [["Ca", "4c", 0.2392, 0.25, 0.1111], ["H", "4c", 0.3557, 0.25, 0.4278], ["H", "4c", 0.4737, 0.25, 0.8238]], "relaxed_in": "r²SCAN", "starting_structure": "a measured one from the Crystallography Open Database"}, "values": {"electronic_permittivity": 4.04, "refractive_index": 2.01, "principal_refractive_indices": [1.992, 2.008, 2.033], "birefringence": 0.041, "reflectance_below_the_gap": 0.113, "electronic_polarisability_Å3_per_formula_unit": 4.25, "electronic_permittivity_tensor": [[4.03, 0, 0], [0, 3.97, 0], [0, 0, 4.13]], "born_charges_e": [{"site": "Ca", "mean": 1.98, "tensor": [[1.97, 0, -0.02], [0, 1.94, 0], [0.07, 0, 2.02]]}, {"site": "H1", "mean": -0.96, "tensor": [[-0.96, 0, 0.02], [0, -0.9, 0], [0.05, 0, -1.01]]}, {"site": "H2", "mean": -1.02, "tensor": [[-1.01, 0, -0.03], [0, -1.04, 0], [-0.05, 0, -1.01]]}]}, "ground_state": {"method": "r²SCAN", "program": "our DFT code", "energy_above_hull_meV_per_atom": 0, "magnetic_order": "none"}, "notes_on_the_results": {"notes": ["The remaining notes are on the crystal's structure and ground state.", "Only estimates put some other structures of this formula higher, so one may still be lower. They rest partly on a stored DFT result in VASP's r²SCAN, shifted by a fit to the scale of our DFT code's r²SCAN, and partly on a structure that a learned potential relaxed, and DFT didn't."]}, "run_times": {"this_property": ["Our DFT code, HSE06 single point (12 atoms, 24 k-points): 7 s on 16 vCPUs (AMD EPYC).", "Our DFT code, HSE06 DFPT permittivity and Born charges with their ground state (12 atoms, 24 k-points, further k-points of its own for the field's response): 29 s on 16 vCPUs (AMD EPYC).", "Together these used 9.6 vCPU-minutes."]}}